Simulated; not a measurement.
{"formula": "Ca5GeSi2", "space_group": "I4/mcm", "property": "orbital make-up of the electronic states", "method": {"name": "r²SCAN, with Löwdin's projections of the states", "program": "our DFT code", "known_error": "In our tests on 61 crystals, our DFT code and VASP agreed within 0.05 eV on a centre and 1 point on a share nine times in ten, but another choice of orbitals often changes a share by 10 to 60% of itself, and typically moves a centre by 0.1 eV, or by 0.3 for an early metal's d and 0.7 for a metal's p."}, "notes": ["Our DFT code projects the states on free atoms' orbitals, made orthogonal by Löwdin's method, and our own script averages over energy, so counts and shares are approximate.", "A shell's centre is the mean energy of the middle 80% of its filled states, over all its element's atoms, and its marks are the means around their 10% and 90% points. Its count includes its share of the bonds, so a formally empty shell has one too.", "Energies are from the Fermi level, and states are counted down to −17 eV. A shell may have gaps between its marks, so its centre is a mean and needn't be a level. Weight in a distant band can pull a mark far out, and the centre too.", "Densities of states are of both spins, and are converged to about 5%, except beside narrow peaks and in dips. Those at the Fermi level are averaged over about 0.1 eV, so beside a steep edge they take in its tail.", "The rest of the states lies in shells that aren't named, such as most elements' outer s, or in no orbital, as between the atoms. Most metals' empty p shells aren't projected on, so their neighbours' counts and shares take in part of that weight.", "The empty d shell of Ca is projected on for the shares, and not for the counts.", "The d shell of Ca is wide enough to take in part of the neighbours' states, so its weight at the Fermi level can be too high."], "caution": "Some of these results are doubtful; see the notes after them.", "values": {"filled_shells": {"Ge 4s": {"electrons_per_atom": 1.7, "centre_eV": -7.46, "lower_mark_eV": -7.5, "upper_mark_eV": -6.4}, "Ge 4p": {"electrons_per_atom": 4.3, "centre_eV": -1.15, "lower_mark_eV": -2.2, "upper_mark_eV": -0.4}, "Si 3p": {"electrons_per_atom": 4.1, "centre_eV": -1.53, "lower_mark_eV": -3.6, "upper_mark_eV": -0.2}}, "states_at_the_fermi_level_per_eV_per_atom": 0.23, "mean_states_per_eV_per_atom_in_ranges_from_the_fermi_level": {"−1.5 to 0 eV": 0.8, "−0.3 to 0 eV": 0.96, "0 to 0.3 eV": 0.095, "0 to 1.5 eV": 0.31}, "shares_at_the_fermi_level_percent": {"Si 3p": 42, "Ca 3d": 40, "Ge 4p": 12, "the rest": 6}, "states_at_the_fermi_level_per_eV_per_atom_of_its_element": {"Ca 3d": 0.15, "Ge 4s": 0.002, "Ge 4p": 0.22, "Si 3p": 0.38}}, "structure": {"cell": {"a": 7.65, "c": 14.799}, "sites": [["Ca", "4c", 0, 0, 0], ["Ca", "16l", 0.1808, 0.6808, 0.1387], ["Ge", "4a", 0, 0, 0.25], ["Si", "8h", 0.3877, 0.8877, 0]], "relaxed_in": "r²SCAN", "starting_structure": "a calculated one from the Alexandria database"}, "ground_state": {"method": "r²SCAN", "program": "our DFT code", "energy_above_hull_meV_per_atom": 0, "magnetic_order": "none"}, "notes_on_the_results": {"notes": ["Averaged over about 0.1 eV, the curve that gives the ranges' means has 0.534 at its own Fermi level, so the figures at the Fermi level depend much on how the states are smeared and sampled.", "Within 1.5 eV of the Fermi level the density of states, per eV and atom and averaged over about 0.1 eV, is highest (1.15) at −0.10 eV. It stays above half of that from −0.28 to −0.03 eV. Within 1.5 eV of the Fermi level it is lowest (0.093) at +0.15 eV."]}, "run_times": {"this_property": ["Our DFT code, r²SCAN single point with density of states, 2 runs (16 atoms, 6×6×6 k-mesh, 10×10×10 k-mesh for the density of states): 34 to 35 s each on 16 vCPUs (AMD EPYC).", "Of these, the runs added for the analysis of the shells (methods run: r²SCAN) used 9.3 vCPU-minutes.", "Of these, the runs added for the analysis of the Fermi level (methods run: r²SCAN) used 9.1 vCPU-minutes.", "A calculation may also rest on runs that weren't added for it."]}}